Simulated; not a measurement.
{"series": "Guests making the same hops into vacancies of amorphous Ir₄₅Ta₅₅, in which only the guest changes", "guest": "Mg", "host": "amorphous Ir₄₅Ta₅₅", "what": "One Mg atom on a site of Ir or Ta, hopping into a vacancy of that site's element beside it. A real glass needn't diffuse by vacancies, which can close up, above all when it's warm.", "method": "Plane-wave PAW DFT in our DFT code, in neutral cells at the host's own lattice, with a Gaussian smearing of 0.1 eV and no vibrational terms. r²SCAN relaxed the atoms to about 0.025 eV/Å, and ran climbing-image elastic bands to 0.06, at the one k-point (¼, ¼, ¼) and without the program's default test that a top has only one unstable direction. Its energies are single points with a search for lower electronic states, on a shifted 2×2×2 mesh, with a smooth cutoff centred on 570 eV, and are extrapolated to no smearing. PBEsol and RPBE have the same structures, scaled to the host's volume in that functional, with no relaxation or search of their own, so a very low barrier can come out negative. They start from r²SCAN's state, or for a foreign guest from V to Ni afresh, with a moment on it.", "search": "The learned potential PET-MAD-S 1.6 tried 24 random vacancies, each with up to three of its nearest like atoms. 20 stayed open at both ends of a hop with a barrier, and each took its easiest such hop. r²SCAN ran 12 of them for the host's own atom, and these are among those that it confirmed. So they aren't a fair sample of all its sites, and probably favour that atom over a guest. A guest starts from that atom's band. The potential also relaxed three bowed paths for it, and r²SCAN ran the lowest that went another way, if that was about as low. Other neighbours' hops, and the vacancy's way back round the guest, weren't tried.", "definitions": "The substitution energy is that of exchanging a host atom for the guest, with both elements as reservoirs. It and the binding count from any lower state to which the host relaxed once its atom was put back (host_settled_by_eV). A vacancy's formation energy is against its own element too. The binding is positive where the guest makes the vacancy cheaper to form. The barrier is the path's top over its start. The activation over the host's own atom is the guest's barrier, less that atom's on the same hop and less the binding. An element's reference is its crystal, relaxed in each functional: hexagonal close-packed Mg; face-centred cubic Ir; body-centred cubic Ta. A rate is (kT/h) exp(−barrier/kT), with that prefactor assumed, for a guest that is already at the start. It ignores the hop back, and so is no rate of diffusion. Neighbours lie within 0.45 Å of the sum of the two covalent radii. Charges and volumes are Bader's, and are null where the program warned of unstable basins at or beside the guest, and for Be, whose charges proved erratic. Moments are Hirshfeld's, and in a host that is otherwise no magnet a small one on the cell alone may be an artefact. atoms_near lists those within 3.6 Å of the guest, by their x, y and z from it in Å. band is at the one k-point, and gives each image's distance of the guest from its start in Å, and its energy in eV. Of the other bands, an unfinished one was usually stopped as too high, so its top is no saddle, and one to no well ends under 0.05 eV below its top. band's_warnings are the program's own codes. estimated_change_at_a_relaxed_volume_eV comes from the pressures and the bulk modulus, and isn't included in any value.", "lab_check": "This missed its check. In 14 cases in glasses of metals alone, changes between guests in the main method's mean activation over the host's own atom were set against those in measured activation energies of diffusion (Hahn et al., 1987; Dörner and Mehrer, 1991; Sharma et al., 1994; Faupel et al., 2003). They were off by a mean of 0.28 eV, or 99% of their measured size, and 3 of the 6 over 0.3 eV had the right sign. No barrier, binding, substitution energy or vacancy's energy was checked by itself.", "known_errors": "Sites differ, and one guest's barriers in one host scatter by a median 60% of their mean. A missed path leaves a barrier too high. Twice as many bowed paths from another seed moved 48 barriers by a mean of 0.000 eV (0.0% of their mean size). Going from the one k-point to the mesh moved 1309 barriers of voids and vacancies by a mean of 0.05 eV (5% of their mean size), and a 3×3×3 mesh then moved 16 voids' barriers by a mean of 0.02 eV (1% of their mean size). VASP's r²SCAN, on the same structures, differed from 23 barriers by a mean of 0.005 eV (0.5% of their mean size). The test of a top's order left 13 voids' barriers unchanged, 12 of them in metallic glasses. Three more, in trial cells of nitrides, gave no comparison, as the repeat found a lower start. No larger cell was tried.", "the_host": {"cells": "3 periodic cells with no surface, chosen from four or five for a low energy and no strong Bragg peak, though so small a cell can be partly ordered or demixed. Learned potentials quenched them from the melt (NEP89, under 1 GPa, at about 40 and 100 K/ps; PET-MAD-S 1.6 at about 70 K/ps). The learned PET-MAD-S 1.6 annealed each briefly and kept whichever of 630 or more local disturbances, swaps of unlike atoms among them, lowered it, and r²SCAN relaxed it to about zero stress. Such a glass can still settle further, and a deposited film can be more porous, less pure or crystalline.", "atoms_in_a_cell": {"Ir": 45, "Ta": 55}, "in_r²SCAN_without_spin": {"density_g_cm3": 18.39, "one_cell's_rough_bulk_modulus_GPa": 260, "states_at_the_Fermi_level_per_eV_and_atom": 0.63, "mean_Bader_charges_e": {"Ir": -1.43, "Ta": 1.17}}}, "over_the_hops": {"on_Ir_sites": {"substitution_energy_eV": {"count": 2, "mean": {"r²SCAN": 1.31, "PBEsol": 1.29, "RPBE": 1.27}, "r²SCAN's_range": [1.29, 1.33], "r²SCAN's_standard_error": 0.02, "methods'_agreement_beyond_0.05_eV": {"on_each_member's_sign": {"agree": 2, "disagree": 0}, "on_each_pair's_order": {"agree": 0, "disagree": 0, "too_close_to_tell": 1}}}, "binding_to_the_vacancy_eV": {"count": 2, "mean": {"r²SCAN": -0.3, "PBEsol": -0.3, "RPBE": -0.27}, "r²SCAN's_range": [-0.49, -0.1], "r²SCAN's_standard_error": 0.2, "methods'_agreement_beyond_0.05_eV": {"on_each_member's_sign": {"agree": 2, "disagree": 0}, "on_each_pair's_order": {"agree": 1, "disagree": 0}}}, "barrier_eV": {"count": 1, "mean": {"r²SCAN": 0.88, "PBEsol": 0.88, "RPBE": 0.75}, "methods'_agreement_beyond_0.05_eV": {"on_each_member's_sign": {"agree": 1, "disagree": 0}}}, "activation_over_the_host's_own_atom_eV": {"count": 1, "mean": {"r²SCAN": 0.05, "PBEsol": -0.04, "RPBE": 0.0}, "methods'_agreement_beyond_0.05_eV": {"on_each_member's_sign": {"agree": 0, "disagree": 0, "too_close_to_tell": 1}}}}, "on_Ta_sites": {"substitution_energy_eV": {"count": 2, "mean": {"r²SCAN": 0.91, "PBEsol": 0.93, "RPBE": 0.92}, "r²SCAN's_range": [0.54, 1.28], "r²SCAN's_standard_error": 0.37, "methods'_agreement_beyond_0.05_eV": {"on_each_member's_sign": {"agree": 2, "disagree": 0}, "on_each_pair's_order": {"agree": 1, "disagree": 0}}}, "binding_to_the_vacancy_eV": null, "barrier_eV": null, "activation_over_the_host's_own_atom_eV": null}}, "hops": [{"hop": 1, "cell": 1, "between_sites_of": "Ta", "no_barrier": "From both sites the guest relaxed to within 1 Å of one place, so it makes no hop between them.", "no_binding": "The guest's places with and without the vacancy are 2.3 Å apart, so the difference between two sites would count as binding.", "doubts": ["At the start, the guest lies over 1 Å from its place in the hop of the host's own atom."], "substitution_energy_eV": {"r²SCAN": 0.54, "PBEsol": 0.59, "RPBE": 0.58}, "barrier_of_the_host's_own_atom_eV": {"r²SCAN": 0.3, "PBEsol": 0.21, "RPBE": 0.27}, "vacancy's_formation_energy_with_no_guest_eV": {"r²SCAN": 1.76, "PBEsol": 1.9, "RPBE": 1.63}, "in_r²SCAN": {"with_no_vacancy": {"distance_from_the_site_Å": 0.1, "neighbours": {"Ir": {"count": 6, "shortest_Å": 2.54, "mean_Å": 2.74}, "Ta": {"count": 6, "shortest_Å": 2.7, "mean_Å": 2.92}}, "charge_e": 1.58, "volume_Å³": 4.7, "moment_μB": 0.0}, "at_the_start": {"neighbours": {"Ir": {"count": 7, "shortest_Å": 2.62, "mean_Å": 2.9}, "Ta": {"count": 5, "shortest_Å": 2.87, "mean_Å": 3.21}}, "charge_e": 1.61, "volume_Å³": 5.8, "moment_μB": 0.0, "atoms_near": "Ir 1.72 1.97 0.13; Ir -0.02 2.20 -1.82; Ta -0.66 -2.74 -0.57; Ir -0.81 2.64 0.86; Ir -2.65 -1.19 0.27; Ir -1.14 -1.10 -2.49; Ir 1.69 -2.31 0.79; Ir -2.72 1.37 -0.69; Ta -0.95 -2.07 2.24; Ta 3.10 -0.03 0.85; Ta -2.22 0.58 2.26; Ta 0.98 0.27 -3.38; Ir 1.55 -2.22 -2.28; Ir 2.99 0.41 -1.92"}}}, {"hop": 2, "cell": 1, "between_sites_of": "Ta", "no_barrier": "The guest hardly rests at its start, as its path rises by under 0.05 eV, on the band or in the single points.", "no_binding": "The pair falls from its start with hardly any barrier, so that is no resting place.", "substitution_energy_eV": {"r²SCAN": 1.28, "PBEsol": 1.28, "RPBE": 1.26}, "barrier_of_the_host's_own_atom_eV": {"r²SCAN": 0.8, "PBEsol": 0.68, "RPBE": 0.75}, "vacancy's_formation_energy_with_no_guest_eV": {"r²SCAN": 2.48, "PBEsol": 2.58, "RPBE": 2.29}, "in_r²SCAN": {"with_no_vacancy": {"distance_from_the_site_Å": 0.1, "neighbours": {"Ir": {"count": 4, "shortest_Å": 2.64, "mean_Å": 2.75}, "Ta": {"count": 8, "shortest_Å": 2.76, "mean_Å": 2.91}}, "charge_e": 1.57, "volume_Å³": 4.8, "moment_μB": 0.0}, "at_the_start": {"neighbours": {"Ir": {"count": 4, "shortest_Å": 2.65, "mean_Å": 2.78}, "Ta": {"count": 8, "shortest_Å": 2.84, "mean_Å": 3.17}}, "charge_e": 1.59, "volume_Å³": 5.8, "moment_μB": 0.0, "atoms_near": "Ir 2.27 -0.36 -1.34; Ir -0.31 -0.72 2.57; Ir -0.32 -0.12 -2.77; Ta -1.70 2.00 -1.08; Ta 2.14 -1.34 1.36; Ta -2.71 0.21 1.16; Ir -1.06 2.05 1.90; Ta 0.80 3.08 0.57; Ta 1.16 2.22 -2.12; Ta 2.92 1.44 0.44; Ta -2.78 -0.88 -1.71; Ta 1.51 1.23 2.90"}}}, {"hop": 3, "cell": 2, "between_sites_of": "Ir", "barrier_eV": {"r²SCAN": 0.88, "PBEsol": 0.88, "RPBE": 0.75}, "end_over_start_eV": {"r²SCAN": 0.55, "PBEsol": 0.62, "RPBE": 0.47}, "substitution_energy_eV": {"r²SCAN": 1.29, "PBEsol": 1.26, "RPBE": 1.24}, "binding_to_the_vacancy_eV": {"r²SCAN": -0.49, "PBEsol": -0.52, "RPBE": -0.44}, "activation_over_the_host's_own_atom_eV": {"r²SCAN": 0.05, "PBEsol": -0.04, "RPBE": 0.0}, "barrier_of_the_host's_own_atom_eV": {"r²SCAN": 1.31, "PBEsol": 1.44, "RPBE": 1.19}, "vacancy's_formation_energy_with_no_guest_eV": {"r²SCAN": 3.1, "PBEsol": 3.02, "RPBE": 2.92}, "log10_of_the_hop's_rate_per_s": {"100 °C": {"r²SCAN": 1.1, "PBEsol": 1.1, "RPBE": 2.7, "spread": 1.6}, "400 °C": {"r²SCAN": 6.6, "PBEsol": 6.6, "RPBE": 7.5, "spread": 0.9}}, "in_r²SCAN": {"with_no_vacancy": {"distance_from_the_site_Å": 0.2, "neighbours": {"Ir": {"count": 6, "shortest_Å": 2.56, "mean_Å": 2.75}, "Ta": {"count": 7, "shortest_Å": 2.77, "mean_Å": 2.96}}, "charge_e": 1.58, "volume_Å³": 4.8, "moment_μB": 0.0}, "at_the_start": {"neighbours": {"Ir": {"count": 5, "shortest_Å": 2.58, "mean_Å": 2.75}, "Ta": {"count": 6, "shortest_Å": 2.77, "mean_Å": 2.88}}, "charge_e": 1.54, "volume_Å³": 5.1, "moment_μB": 0.0, "atoms_near": "Ir 1.25 2.21 0.46; Ir -1.78 -1.91 0.26; Ir 0.20 -1.84 1.98; Ta -2.72 0.49 -0.19; Ta 2.66 -0.84 0.45; Ta 0.92 0.52 2.63; Ta 1.05 1.59 -2.16; Ir -1.15 2.50 -0.88; Ir -1.20 1.96 1.83; Ta -1.21 -0.77 -2.58; Ta 0.79 -2.84 -0.56"}, "at_the_top": {"neighbours": {"Ir": {"count": 2, "shortest_Å": 2.79, "mean_Å": 3.01}, "Ta": {"count": 8, "shortest_Å": 2.72, "mean_Å": 2.97}}, "charge_e": 1.49, "volume_Å³": 6.2, "moment_μB": 0.0, "atoms_near": "Ta -0.25 2.65 -0.58; Ta 1.38 -0.32 2.36; Ta -0.51 -2.47 1.17; Ir 1.76 1.46 -1.61; Ta -2.65 -0.53 -1.07; Ta 1.96 -1.34 -1.73; Ta -0.35 0.22 -3.01; Ir -0.10 2.49 2.04; Ta 2.39 2.08 0.96; Ta -0.52 -2.80 -1.75"}, "moving_most_across_the_top": "the guest", "at_the_end": {"neighbours": {"Ir": {"count": 1, "shortest_Å": 2.67, "mean_Å": 2.67}, "Ta": {"count": 10, "shortest_Å": 2.7, "mean_Å": 2.97}}, "charge_e": 1.48, "volume_Å³": 5.7, "moment_μB": 0.0}, "jump_Å": 2.67, "neighbours_left_behind": 7, "other_atoms_that_moved_over_1_Å": ["Ta 1.2"], "band": [[0.0, 0.0], [0.0, 0.1], [0.1, 0.12], [0.1, 0.15], [0.3, 0.21], [0.7, 0.38], [1.3, 0.71], [1.8, 0.87], [2.1, 0.93], [2.4, 0.86], [2.7, 0.69]], "moved_with_spin": false, "rise_in_the_cell's_pressure_from_start_to_top_GPa": 0.83, "estimated_change_at_a_relaxed_volume_eV": {"barrier": 0.01}}}, {"hop": 4, "cell": 3, "between_sites_of": "Ir", "no_barrier": "From both sites the guest relaxed to within 1 Å of one place, so it makes no hop between them.", "substitution_energy_eV": {"r²SCAN": 1.33, "PBEsol": 1.32, "RPBE": 1.29}, "binding_to_the_vacancy_eV": {"r²SCAN": -0.1, "PBEsol": -0.08, "RPBE": -0.09}, "barrier_of_the_host's_own_atom_eV": {"r²SCAN": 0.81, "PBEsol": 0.84, "RPBE": 0.77}, "vacancy's_formation_energy_with_no_guest_eV": {"r²SCAN": 2.31, "PBEsol": 2.32, "RPBE": 2.15}, "in_r²SCAN": {"with_no_vacancy": {"distance_from_the_site_Å": 0.3, "neighbours": {"Ir": {"count": 4, "shortest_Å": 2.56, "mean_Å": 2.77}, "Ta": {"count": 8, "shortest_Å": 2.83, "mean_Å": 3.05}}, "charge_e": 1.56, "volume_Å³": 5.2, "moment_μB": 0.0}, "at_the_start": {"neighbours": {"Ir": {"count": 3, "shortest_Å": 2.6, "mean_Å": 2.75}, "Ta": {"count": 9, "shortest_Å": 2.76, "mean_Å": 3.11}}, "charge_e": 1.55, "volume_Å³": 5.5, "moment_μB": 0.0, "atoms_near": "Ir -1.12 -1.12 -2.06; Ir -0.27 -0.46 2.55; Ta 1.74 1.26 1.73; Ta 0.39 1.10 -2.53; Ta -0.65 -2.71 0.58; Ta -2.18 1.59 -1.21; Ta -1.09 2.09 1.83; Ir 2.16 2.01 -0.76; Ta 3.18 -0.59 -0.18; Ta 0.03 3.43 -0.38; Ta -3.18 0.31 1.37; Ta 1.93 -2.14 1.95"}}}], "run_times": ["r²SCAN relaxations and elastic bands in our DFT code, for a hop into a vacancy, 3 runs (99 atoms): 33 to 50 s each on one H200.", "searches for lower electronic states, and single points in r²SCAN, PBEsol and RPBE, in our DFT code, 6 runs (99 to 100 atoms): 58 to 162 s each on one H200.", "a search for paths on the learned potential PET-MAD-S 1.6, 4 runs (99 atoms): 49 to 732 s each on 4 vCPUs (Intel Xeon).", "r²SCAN relaxations and elastic bands in our DFT code, for a hop into a vacancy, 5 runs (99 atoms): 19 to 87 s each on one H100.", "searches for lower electronic states, and single points in r²SCAN, PBEsol and RPBE, in our DFT code, 9 runs (99 to 100 atoms): 57 to 165 s each on one H100.", "r²SCAN relaxations in our DFT code, of a guest on the host's site, 4 runs (100 atoms): 280 to 443 s each on 8 vCPUs (AMD EPYC 9755).", "r²SCAN relaxation of an element's crystal in our DFT code, 3 runs (1 to 2 atoms): 9 to 21 s each on 8 vCPUs (AMD EPYC, AMD EPYC 9755).", "PBEsol relaxation of an element's crystal in our DFT code, 3 runs (1 to 2 atoms): 7 to 16 s each on 8 vCPUs (AMD EPYC, AMD EPYC 9755).", "RPBE relaxation of an element's crystal in our DFT code, 3 runs (1 to 2 atoms): 7 to 20 s each on 8 vCPUs (AMD EPYC, AMD EPYC 9755)."]}